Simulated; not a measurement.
{"formula": "SrZn2P2", "space_group": "P-3m1", "property": "surface energy and band edges", "of": {"face": "(1 0 -1 1)", "termination": "Zn, with P at 0.75 Å beneath it as cut"}, "method": {"name": "r²SCAN on a slab, with HSE06 for the band edges that are marked so", "program": "dft", "known_error": "In our tests on ten faces, ionisation energies were on average 0.4 eV off in HSE06 and 0.8 in r²SCAN, and up to 1.1 and 1.7 too low (MgO), and seven faces' affinities 0.3 and 0.4 eV off on average, and up to 0.9 and 1.2; the surface energy is untested."}, "notes": ["The cut breaks 6.2 Sr–P (3.06 Å), 6.2 Zn–P (2.45 Å) and 3.1 Zn–Zn (2.99 Å) bonds per nm², for the two new faces together.", "The Zn–Zn pairs were taken for bonds by their distances alone. Here those atoms are at most weakly bonded to each other, so those pairs are better read as contacts.", "The slab is bare and stoichiometric. A learned potential (PET-OMat) chose its cut and starting positions, from which r²SCAN relaxed it, with its middle held. A reconstruction may have been missed."], "values": {"surface_energy_J_per_m2": 0.48, "ionisation_energy_eV": 3.7, "electron_affinity_eV": 2.6, "ionisation_energy_hse06_eV": 3.91, "electron_affinity_hse06_eV": 2.43, "gap_at_face_eV": 1.09, "tensile_surface_stress_averaged_over_directions_N_per_m": 0.4, "outer_atoms_move_out_from_slab_middle_A": {"Zn": -0.57}}, "measured": ["Measured on SrZn2P2 (P-3m1): ionisation energy 5 eV (powder, photoelectron yield spectroscopy)."], "structure": {"cell": {"a": 4.08, "c": 7.103}, "sites": [["Sr", "1a", 0, 0, 0], ["Zn", "2d", "1/3", "2/3", 0.3708], ["P", "2d", "1/3", "2/3", 0.7243]], "relaxed_in": "r²SCAN", "starting_structure": "a calculated one from the Materials Project", "slab": {"atoms": 35, "thickness_A": 22.1, "surface_cell": {"a": 4.08, "b": 8.19, "gamma": 75.6}}}, "ground_state": {"method": "r²SCAN", "program": "dft", "energy_above_hull_meV_per_atom": 0, "magnetic_order": "none"}, "notes_on_the_results": {"notes": ["The remaining notes are on the crystal's structure and ground state.", "At its size, the gap in r²SCAN is typically 20 to 40% too narrow, by our tests, and can be under half the real one."]}, "run_times": {"this_property": ["The learned potential PET-OMat, first guess at the structure, which DFT may not use (5 atoms): 9 s on 4 vCPUs (AMD EPYC).", "The learned potential PET-OMat, screening and relaxations of candidate slabs, 3 runs (at most 128 atoms): from 26 s (1 face) to 2.4 min (12 faces) on 16 vCPUs, summing to 3.2 min.", "r²SCAN relaxation in a fixed cell, 4 runs (8 k-points, cell with vacuum): from 12 s (25 atoms, 5 steps) to 19 s (40 atoms, 4 steps) on 16 vCPUs (AMD EPYC), summing to 67 s.", "r²SCAN relaxation in a fixed cell, 2 runs (16 k-points, cell with vacuum): 8 s (10 atoms, 3 steps) and 12 s (15 atoms, 2 steps) on 4 vCPUs (AMD EPYC).", "r²SCAN single point, 3 runs (cell with vacuum): from 10 s (25 atoms, 15 k-points) to 16 s (40 atoms, 10 k-points) on 16 vCPUs (AMD EPYC), summing to 40 s.", "r²SCAN single point, 9 runs: from 5 s (5 atoms, 100 k-points) to 43 s (30 atoms, 10 k-points, cell with vacuum) on 4 vCPUs (AMD EPYC), summing to 2.1 min.", "r²SCAN single point with band energies, 2 runs (cell with vacuum): 35 s (40 atoms, 10 k-points, bands at 21 k-points) and 45 s (35 atoms, 15 k-points, bands at 35 k-points) on 16 vCPUs (AMD EPYC).", "r²SCAN single point with band energies, 3 runs: from 5 s (5 atoms, 196 k-points, bands at 1 k-point) to 10 s (15 atoms, 25 k-points, bands at 16 k-points, cell with vacuum) on 4 vCPUs (AMD EPYC), summing to 20 s.", "HSE06 single point with band energies (5 atoms, 196 k-points, bands at 1 k-point): 13 s on 16 vCPUs (AMD EPYC).", "HSE06 single point, 3 runs (cell with vacuum): from 13 s (10 atoms, 9 k-points) to 5.7 min (30 atoms, 6 k-points) on 16 vCPUs (AMD EPYC), summing to 9.3 min.", "Together these used 4.4 vCPU-hours.", "These runs were for 3 cuts of its faces together."]}}